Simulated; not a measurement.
{"formula": "TlPbNpBr6", "space_group": "Cc", "property": "refractive index and optical absorption", "method": {"name": "r²SCAN+rVV10 by independent particles, moved to HSE06's gap, without excitons, local fields, phonons or spin–orbit coupling", "program": "dft", "known_error": "We have no test on magnets, and in our tests on 54 other crystals with direct gaps over 1.2 eV, it missed the refractive index measured below the gap by 3% on average."}, "notes": ["Spin–orbit coupling, which is left out, splits a partly filled f shell, and may change the gap and this spectrum markedly.", "The onsets share the error of HSE06's gap. We have no test on such magnets, and in our tests on four magnetic dioxides of actinides HSE06 missed the measured gap by 0.3 eV on average.", "Coordinates of k are in the reciprocal axes of the conventional cell.", "The remaining notes are on the crystal's structure and ground state.", "A partly filled 5f shell has several states in r²SCAN, and a calculation can end in one that is up to 0.1 eV per atom above the lowest, with another gap and another ranking of the magnetic orders. An order of the 5f electrons can distort a crystal far more here than it really does: in our tests it strained a cubic one by 3.5%.", "The ground state's moments on neptunium are the spins alone, without the orbital moments that spin–orbit coupling brings. The real moments on neptunium, and their order, may be quite different, or they may vanish.", "r²SCAN puts the filled 5f levels of neptunium too high and the empty ones too low, so the real gap may be much wider than r²SCAN's, as it was by 1.5 to 2 eV in our tests of three dioxides.", "With spin–orbit coupling a gap in r²SCAN+rVV10 is usually too narrow, so it needn't be nearer the real one than the gap without.", "r²SCAN+rVV10 can choose the wrong magnetic order, or give one to a crystal that really has none."], "caution": "The crystal's structure or ground state is in some doubt; see the notes after the results.", "values": {"refractive_index_at_long_wavelengths": 2.04, "electronic_permittivity": 4.16, "refractive_index_at_589_nm": 2.1, "refractive_index_at_589_nm_by_polarisation": {"along c": 2.03, "along a": 2.13, "along b": 2.15}, "birefringence_at_long_wavelengths": 0.106, "birefringence_at_589_nm": 0.124, "abbe_number": 23, "onset_of_direct_absorption_at_1_per_μm_eV": 3.51, "onset_above_band_gap_eV": 0.29, "onset_of_direct_absorption_at_10_per_μm_eV": 5.39, "direct_absorption_at_589_nm_per_μm": 0, "efficiency_of_an_ideal_solar_cell_0.5_μm_thick_by_direct_absorption_percent": 1.2}, "structure": {"cell": {"a": 7.672, "b": 13.401, "c": 11.712, "beta": 90.13}, "sites": [["Tl", "4a", 0, 0.0004, 0], ["Pb", "4a", 0.0024, 0.3325, 0.1531], ["Np", "4a", 0.002, 0.3342, 0.6415], ["Br", "4a", 0.1231, 0.1492, 0.7415], ["Br", "4a", 0.1637, 0.1328, 0.2424], ["Br", "4a", 0.2171, 0.4877, 0.7435], ["Br", "4a", 0.2916, 0.288, 0.4882], ["Br", "4a", 0.2931, 0.2901, 0.989], ["Br", "4a", 0.4224, 0.0018, 0.491]], "relaxed_in": "r²SCAN+rVV10", "starting_structure": "a calculated one from the Alexandria database"}, "ground_state": {"method": "r²SCAN+rVV10", "program": "dft", "energy_above_hull_meV_per_atom": 60, "magnetic_order": "antiferromagnetic", "kind_of_order_is_decided_in_this_method": false}, "notes_on_the_results": {"notes": ["Every transition is moved up by 1.36 eV, which makes the least direct gap 3.23 eV, as in HSE06. That is also its band gap, to within 0.02 eV.", "The transition across r²SCAN+rVV10's least direct gap, at the zone-boundary point k = (0, 1, 0.5), is forbidden or nearly so: its Kane energy 2|p|²/m is under 0.01 eV. The first transition at that point whose mean Kane energy is 1 eV or more lies 2.78 eV higher.", "Some polarisation reaches 1 per μm at 3.36 eV, and at 3.89 eV all of them do, a spread of 0.52 eV. The first polarisation lies along b and the last along c, 90° apart. In between, the strongest absorption falls back to 0.44 per μm, at 3.46 eV.", "Up to 10 eV, the mean ε₂, smoothed by 0.1 eV, has peaks of 0.86 at 4.5 eV and 9.1 at 7.1 eV.", "In a magnet one shift for all transitions is crude, and those within an ion's own shell, which colour many such crystals, are missing. With Tl, Pb and Np, spin–orbit coupling could lower the edge by anything from almost nothing to about 1.2 eV, and no value from this spectrum is corrected for that. If p, d or f levels of Tl, Pb and Np form a band edge, spin–orbit coupling mixes them, which can brighten a weak or forbidden transition, though not one that parity forbids, and can shrink the spread between polarisations. r²SCAN+rVV10 misplaces the f levels of Np, so the transitions from or to them are unreliable.", "The remaining notes are on the crystal's structure and ground state.", "The crystal's structure is within 0.1 Å of space group P31c.", "The crystal's relaxation began in space group P-31c with 18 atoms in the primitive cell, and didn't keep that symmetry.", "The magnetic order is undecided, since the orders that were compared may have ended in different structures or states.", "Against the structure on which the magnetic orders were first compared, the lowest one's relaxation strains the crystal by up to 12.5% and shifts atoms by up to 1.49 Å."]}, "run_times": {"this_property": ["HSE06 single point with band energies, 2 runs (18 atoms, 18 k-points, bands at 7 k-points, spin-polarised): 9.6 to 16 min each on 32 vCPUs (Intel Xeon).", "PBEsol+U single point, 2 runs (18 atoms, 4 k-points, spin-polarised): 32 s to 7.7 min each on 4 vCPUs (Intel Xeon).", "PBEsol+U search for the lowest filling of the orbitals (18 atoms, 4 k-points, spin-polarised, light settings): 5.0 min on 4 vCPUs (Intel Xeon).", "r²SCAN+rVV10 single point with independent-particle optics, with its SCF unconverged (18 atoms, 75 k-points, 128 empty bands, spin-polarised): 18 min on 16 vCPUs (Intel Xeon).", "r²SCAN+rVV10 single point with independent-particle optics (18 atoms, 75 k-points, 128 empty bands, k·p interpolation between the k-points, spin-polarised): 31 min on 32 vCPUs (Intel Xeon).", "r²SCAN+rVV10 single point with independent-particle optics (18 atoms, 75 k-points, 1 k-point for the optics, 60 empty bands, spin-polarised): 36 min on 16 vCPUs (Intel Xeon).", "Together these used 46 vCPU-hours."]}}